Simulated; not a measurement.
{"formula": "PrBi2O4Cl", "space_group": "P4/mmm", "property": "relaxed structure and formation energy", "method": {"name": "r²SCAN", "program": "our DFT code", "known_error": "On compounds of trivalent lanthanides with 4f in the core in our tests, it missed measured volumes by 1.5% and five formation enthalpies by 0.1 eV per atom on average. Its competing phases and elements may have used any of our builds. Put on one zero, their energies agreed within 0.13 meV per atom in nine of ten, but about one magnetic run in fifty ended in another state."}, "notes": ["A learned potential took the relaxation's first steps, and DFT finished it. No distortion of lower symmetry was looked for, except any that an order of spins or orbitals brings, so the crystal may be unstable against one.", "The values with spin–orbit coupling rest on a further run, with no atom moved. All the others leave it out. In our tests on four compounds of Pb, formation energies lay 0.12 eV per atom below measured enthalpies on average without the coupling, and 0.03 below with it.", "The hull is built from a list of measured and predicted phases of these elements, in the same method. Most of those were relaxed by a learned potential and then loosely by DFT, which in a few left the potential's cell as it was.", "Our list of phases has no other structure of this formula, so none was compared.", "Pr is calculated as trivalent, with its 4f electrons held in the core, so their moment and levels are left out. Its PAW file is pslibrary's, regenerated with an added f projector that was set by agreement with VASP.", "Holding 4f in the core leaves false steps in formation energy from one lanthanide to the next. In our tests against measurement, and relative to La₂O₃, the sesquioxides in plain r²SCAN are bound too weakly by 0.4 eV for each Pr, 0.25 for Nd and 0.1 for Sm, and too strongly by up to 0.1 for Tb to Er and 0.2 for Tm. Gd's and Lu's, with 4f in the valence, are 0.15 and 0.2 too weak on that scale. The steps are smaller in alloys. The energy above the hull mostly cancels these steps. A frozen 4f shell overstates the lanthanides' contraction. In our r²SCAN tests against measured cells, insulators' volumes were typically 2% too large with Pr or Nd and 1 to 2% too small with Dy to Tm, against 0.5% too large with Y, La or Lu. Pr's filled 4f level can really lie above the anions' bands, and narrow the gap greatly. Pr₂O₃'s measured optical gap is 3.9 eV (quoted by Boust et al., arXiv:2110.00400), while in our test HSE06 gave 5.3 with Pr's 4f shell frozen.", "The gap in r²SCAN is typically 20 to 30% too narrow, by our tests.", "With spin–orbit coupling a gap in r²SCAN is usually too narrow, so it needn't be nearer the real one than the gap without.", "Its values with spin–orbit coupling are our DFT code's without it, plus the changes that VASP finds in r²SCAN, since our DFT code can't add it with our PAW files that hold 4f electrons in the core."], "values": {"formation_energy_eV_per_atom": -2.144, "energy_above_hull_meV_per_atom": 0, "band_gap_eV": 1.7, "gap_is_direct": false, "least_direct_gap_eV": 2.04, "density_g_per_cm3": 7.72, "volume_Å3_per_atom": 17.69, "magnetic_order_without_4f_moments": "none", "formation_energy_with_spin_orbit_eV_per_atom": -2.053, "band_gap_with_spin_orbit_eV": 1.56, "least_direct_gap_with_spin_orbit_eV": 1.91, "dimensions_of_bonding": 3, "is_polar": false, "nearest_neighbours_Å": {"Bi–O": 2.24, "Pr–O": 2.47, "Bi–Cl": 3.42}, "neighbours": {"Pr": "8 O at 2.47 Å [PrO₈ cube]", "Bi": "4 O at 2.24 Å and 4 Cl at 3.42 Å", "O": "2 Bi at 2.24 Å (123° apart) and 2 Pr at 2.47 Å", "Cl": "8 Bi at 3.42 Å"}, "shortest_distances_of_other_pairs_Å": {"Pr–Bi": 3.79, "Pr–Pr": 3.94, "Bi–Bi": 3.94}, "lowest_mixture_of_other_formulas": [{"formula": "Pr3Bi5O12", "space_group": "I-43m", "share_of_atoms": 0.536, "formation_energy_eV_per_atom": -2.205, "structure_is_by_analogy": true}, {"formula": "PrBiO2Cl2", "space_group": "P4mm", "share_of_atoms": 0.268, "formation_energy_eV_per_atom": -2.395, "structure_is_from": "OQMD"}, {"formula": "Bi4O5Cl2", "space_group": "P2_1", "share_of_atoms": 0.196, "formation_energy_eV_per_atom": -1.378, "structure_is_by_analogy": true}], "energy_above_that_mixture_meV_per_atom": -51}, "measured": ["Measured at an unlisted temperature: a = 3.918 Å and c = 9.002 Å (Schmidt et al., Zeitschrift für anorganische und allgemeine Chemie 626, 125, 2000; COD 1526486). The relaxed volume is 2.4% larger. In the measured cell, the relaxed fractional coordinates put every atom within 0.03 Å of its measured place.", "Measured: volume 17.28 Å³/atom (diffraction)."], "structure": {"cell": {"a": 3.94, "c": 9.119}, "sites": [["Pr", "1a", 0, 0, 0], ["Bi", "2h", 0.5, 0.5, 0.282], ["O", "4i", 0, 0.5, 0.1642], ["Cl", "1b", 0, 0, 0.5]], "relaxed_in": "r²SCAN", "before_relaxation": {"source": "a measured one from the Crystallography Open Database", "space_group": "P4/mmm", "cell": {"a": 3.918, "c": 9.002}, "sites": [["Pr", "1a", 0, 0, 0], ["Bi", "2h", 0.5, 0.5, 0.2849], ["O", "4i", 0, 0.5, 0.161], ["Cl", "1b", 0, 0, 0.5]]}}, "notes_on_the_results": {"notes": ["Through its 8 O, Pr shares edges with 4 Pr and 8 Bi. Through its 4 O and 4 Cl, Bi shares faces with 5 Bi, edges with 4 Pr and 4 Bi, and corners with 8 Bi.", "The formation energy is relative to double hcp Pr, rhombohedral Bi, O₂ molecules and Cl₂ molecules.", "The relaxed crystal is itself among the listed phases, one from the Materials Project, and the Materials Project or the COD lists a sample in its space group.", "No moments survive from a start with parallel spins.", "The band gap is indirect, from R to Γ. The least direct gap lies at Γ.", "In VASP's r²SCAN, the gap with spin–orbit coupling is 1.55 eV, against 1.69 eV without it. Its band edges weren't searched for again with spin–orbit coupling, so its gap with that may be too wide."]}, "run_times": {"relaxation_and_ground_state": ["Our DFT code, r²SCAN single point (8 atoms, 64 k-points, spin-polarised): 8 s on 4 vCPUs (AMD EPYC).", "Our DFT code, r²SCAN relaxation, 2 runs (8 atoms, 5 steps): 9 s (64 k-points) and 18 s (256 k-points) on 4 vCPUs (AMD EPYC).", "Our DFT code, r²SCAN single point with band energies, 2 runs (8 atoms, 64 k-points): 5 s (bands at 21 k-points) and 8 s (bands at 63 k-points) on 4 vCPUs (AMD EPYC)."]}}